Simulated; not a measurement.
{"formula": "CaSi2", "space_group": "I4_1/amd", "property": "plasma frequency and Fermi velocity", "method": {"name": "r²SCAN", "program": "The DFT code and BoltzTraP2 26.3.1", "known_error": "In our tests on 28 metals, its plasma frequencies missed the measured ones by 13% in the median and were mostly too high, most of all in the magnets Fe and FeSn, at 1.7 and 2.6 times the measured."}, "notes": ["BoltzTraP2 interpolated the bands from 387 irreducible k-points. The sums over the Fermi surface are at 300 K, without spin–orbit coupling. The plasma frequency is Drude's, unscreened. All electrons are taken to have one mean free path λ, which isn't calculated. Correlations that make electrons heavier are left out.", "The remaining notes are on the crystal's structure and ground state.", "A real form can lie above another if it is made at high pressure or temperature. DFT can also misrank two forms, as r²SCAN puts rutile above anatase, and hcp Co above bcc."], "values": {"plasma_frequency_eV": 4.08, "rms_fermi_velocity_1e5_m_per_s": 7.12, "resistivity_times_mean_free_path_1e-16_ohm_m2": 22.0, "lowest_plasma_frequency_eV": 3.17, "highest_plasma_frequency_eV": 4.46, "resistivity_times_mean_free_path_along_best_axis_1e-16_ohm_m2": 19.2, "resistivity_times_mean_free_path_along_worst_axis_1e-16_ohm_m2": 31.2}, "structure": {"origin_choice": 2, "cell": {"a": 4.261, "c": 13.516}, "sites": [["Ca", "4a", 0, 0.75, 0.125], ["Si", "8e", 0, 0.25, 0.2902]], "relaxed_in": "r²SCAN", "starting_structure": "a calculated one from the Materials Project"}, "ground_state": {"method": "r²SCAN", "program": "dft", "energy_above_hull_meV_per_atom": 24, "magnetic_order": "none"}, "notes_on_the_results": {"notes": ["The plasma frequency is 4.46 eV in the ab plane and 3.17 along c, with a root mean square of 4.08. On their own k-mesh, these sums have 0.26 states per eV and atom at the Fermi level.", "The resistivity times λ is 19.2 × 10⁻¹⁶ Ω m² in the ab plane and 31.2 along c, with a harmonic mean of 22.0.", "The remaining notes are on the crystal's structure and ground state.", "The crystal lies 24 meV per atom above another structure of this formula, one from the Materials Project in space group R-3m."]}, "run_times": {"this_property": ["r²SCAN single point with band energies, 2 runs (6 atoms, 400 k-points): 9 s (bands at 161 k-points) and 10 s (bands at 65 k-points) on 4 vCPUs (AMD EPYC).", "r²SCAN single point with band energies, 3 runs (6 atoms, 400 k-points): from 7 s to 10 s (both of those: bands at 320 k-points) on 16 vCPUs (AMD EPYC), summing to 26 s.", "BoltzTraP2, band interpolation and Boltzmann transport, 3 runs (6 atoms, 4 bands): from 11 s (65 irreducible k-points) to 14 s (387 irreducible k-points) on 4 vCPUs (AMD EPYC), summing to 36 s.", "Together these used 11 vCPU-minutes."]}}